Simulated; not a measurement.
{"formula": "YbZn", "space_group": "Pm-3m", "property": "orbital make-up of the electronic states", "method": {"name": "r²SCAN, with Löwdin's projections of the states", "program": "our DFT code", "known_error": "In our tests on 61 crystals, our DFT code and VASP agreed within 0.05 eV on a centre and 1 point on a share nine times in ten, but another choice of orbitals often changes a share by 10 to 60% of itself, and typically moves a centre by 0.1 eV, or by 0.3 for an early metal's d and 0.7 for a metal's p."}, "notes": ["Our DFT code projects the states on free atoms' orbitals, made orthogonal by Löwdin's method, and our own script averages over energy, so counts and shares are approximate.", "A shell's centre is the mean energy of the middle 80% of its filled states, over all its element's atoms, and its marks are the means around their 10% and 90% points. Its count includes its share of the bonds, so a formally empty shell has one too.", "In our tests against measurement (in arXiv:1505.05245 and arXiv:2007.11150), r²SCAN put the d states of Zn and Cd 1.6 to 3.2 eV too high.", "Energies are from the Fermi level, and states are counted down to −12 eV, or −17 for Yb 5d and Zn 3d. A shell may have gaps between its marks, so its centre is a mean and needn't be a level. Weight in a distant band can pull a mark far out, and the centre too.", "Densities of states are of both spins, and are converged to about 5%, except beside narrow peaks and in dips. Those at the Fermi level are averaged over about 0.1 eV, so beside a steep edge they take in its tail.", "The rest of the states lies in shells that aren't named, such as most elements' outer s, or in no orbital, as between the atoms. Most metals' empty p shells aren't projected on, so their neighbours' counts and shares take in part of that weight.", "The d shell of Yb is wide enough to take in part of the neighbours' states, so its weight in the filled states and at the Fermi level can be too high.", "These states are calculated without spin–orbit coupling, which would split Yb 4f.", "The remaining notes are on the crystal's structure and ground state.", "r²SCAN binds trivalent Yb too weakly, by about 0.6 eV for each Yb atom beyond its usual error, and divalent YbCl₂ by 0.4, in our tests against measurement. It also puts Yb's filled 4f levels too high, which narrows the gap of a compound of divalent Yb or closes it."], "caution": "The crystal's structure or ground state is in some doubt; see the notes after the results.", "values": {"filled_shells": {"Yb 5d": {"electrons_per_atom": 2.4, "centre_eV": -2.23, "lower_mark_eV": -5.3, "upper_mark_eV": -0.4}, "Yb 4f": {"electrons_per_atom": 13.7, "centre_eV": -0.4, "lower_mark_eV": -0.5, "upper_mark_eV": -0.3}, "Zn 3d": {"electrons_per_atom": 9.9, "centre_eV": -7.29, "lower_mark_eV": -7.4, "upper_mark_eV": -7.2}}, "states_at_the_fermi_level_per_eV_per_atom": 0.87, "mean_states_per_eV_per_atom_in_ranges_from_the_fermi_level": {"−1.5 to 0 eV": 5.12, "−0.3 to 0 eV": 2.46, "0 to 0.3 eV": 0.79, "0 to 1.5 eV": 0.6}, "shares_at_the_fermi_level_percent": {"Yb 4f": 47, "Yb 5d": 37, "the rest": 16}, "states_at_the_fermi_level_per_eV_per_atom_of_its_element": {"Yb 5d": 0.64, "Yb 4f": 0.82, "Zn 3d": 0.007}}, "structure": {"cell": {"a": 3.545}, "sites": [["Yb", "1a", 0, 0, 0], ["Zn", "1b", 0.5, 0.5, 0.5]], "relaxed_in": "r²SCAN", "starting_structure": "a measured one from the Crystallography Open Database"}, "ground_state": {"method": "r²SCAN", "program": "our DFT code", "energy_above_hull_meV_per_atom": 0, "magnetic_order": "none"}, "notes_on_the_results": {"notes": ["Within 1.5 eV of the Fermi level the density of states, per eV and atom and averaged over about 0.1 eV, is highest (27.19) at −0.40 eV. It stays above half of that from −0.53 to −0.28 eV. Within 1.5 eV of the Fermi level it is lowest (0.40) at the upper end of that range.", "The remaining notes are on the crystal's structure and ground state.", "Its volume ends 7% smaller than in the measured structure from which it began, which is beyond the usual error.", "Learned potentials relaxed some other structures of this formula and put them higher, and DFT didn't calculate them, so one may still be lower.", "Spin–orbit coupling takes the ground state's density of states at the Fermi level from 0.87 to 1.59 per eV per atom. So large a change may come from a sharp peak, and is then unreliable."]}, "run_times": {"this_property": ["Our DFT code, r²SCAN single point with density of states (2 atoms, 10×10×10 k-mesh, 19×19×19 k-mesh for the density of states): 9 s on 4 vCPUs (AMD EPYC)."]}}